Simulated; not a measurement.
{"formula": "CuNbS3", "space_group": "Cmcm", "property": "relaxed structure and formation energy", "method": {"name": "r²SCAN", "program": "dft", "known_error": "On compounds other than oxides and halides in our tests, it missed measured formation enthalpies by 0.06 eV per atom and volumes by 1.6% on average. Its competing phases and elements may have used any of our builds. Put on one zero, their energies agreed within 0.13 meV per atom in nine of ten, but about one magnetic run in fifty ended in another state."}, "notes": ["A learned potential took the relaxation's first steps, and DFT finished it. No distortion of lower symmetry was looked for, except any that an order of spins or orbitals brings, so the crystal may be unstable against one.", "The hull is built from a list of measured and predicted phases of these elements, in the same method. Most of those were relaxed by a learned potential and then loosely by DFT, which in a few left the potential's cell as it was.", "In our tests the cohesive energies of 22 transition metals missed by 0.4 eV per atom on average, and a compound carries its elements' errors in proportion.", "The states at the Fermi level are averaged over about 0.1 eV.", "A label such as S1 counts that element's sites, in the structure's order.", "The formation energy is relative to fcc Cu, bcc Nb and orthorhombic S₈.", "r²SCAN puts Cu's and Ag's filled d levels too high, so such a compound's gap is typically 0.6 to 1.1 eV too narrow, and can close."], "values": {"formation_energy_eV_per_atom": -0.817, "energy_above_hull_meV_per_atom": 79, "cohesive_energy_eV_per_atom": 4.65, "band_gap_eV": 0.0, "states_at_fermi_level_per_eV_per_atom": 0.07, "unenhanced_sommerfeld_coefficient_mJ_per_K2_per_mol_of_atoms": 0.17, "density_g_per_cm3": 5.06, "volume_Å3_per_atom": 16.57, "magnetic_order": "none", "dimensions_of_bonding": 3, "is_polar": false, "nearest_neighbours_Å": {"Cu–S": 2.22, "Nb–S": 2.55}, "neighbours": {"Cu": "6 S (2 at 2.22 and 4 at 2.70 Å, the nearest two 180° apart) [CuS₆ octahedron, uneven bonds, angles 78 to 102°]", "Nb": "8 S (6 at 2.55 and 2 at 2.64 Å)", "S1": "2 Cu at 2.22 Å (122° apart) and 2 Nb at 2.55 Å", "S2": "3 Nb (2 at 2.55 and 1 at 2.64 Å), 2 Cu at 2.70 Å and 1 S at 2.83 Å"}, "shortest_distances_of_other_pairs_Å": {"Cu–Cu": 3.38, "Nb–Nb": 3.38, "Cu–Nb": 3.85}, "lowest_mixture_of_other_formulas": [{"formula": "Cu3NbS4", "space_group": "P-43m", "share_of_atoms": 0.492, "formation_energy_eV_per_atom": -0.715, "structure_is_from": "the Materials Project"}, {"formula": "NbS3", "space_group": "P2_1/m", "share_of_atoms": 0.308, "formation_energy_eV_per_atom": -0.947, "structure_is_from": "the Materials Project"}, {"formula": "CuNb4S8", "space_group": "P1", "share_of_atoms": 0.2, "formation_energy_eV_per_atom": -1.177, "structure_is_from": "our own calculations"}], "energy_above_that_mixture_meV_per_atom": 62}, "structure": {"cell": {"a": 3.382, "b": 12.629, "c": 7.759}, "sites": [["Cu", "4a", 0, 0, 0], ["Nb", "4c", 0, 0.263, 0.25], ["S", "4c", 0, 0.914, 0.25], ["S", "8f", 0, 0.3389, 0.5674]], "relaxed_in": "r²SCAN", "before_relaxation": {"source": "a calculated one from the Alexandria database", "space_group": "Cmcm", "cell": {"a": 3.383, "b": 12.827, "c": 7.763}, "sites": [["Cu", "4a", 0, 0, 0], ["Nb", "4c", 0, 0.2632, 0.25], ["S", "4c", 0, 0.9133, 0.25], ["S", "8f", 0, 0.3381, 0.5667]]}}, "notes_on_the_results": {"notes": ["Through its 6 S, Cu shares edges with 2 Cu and 6 Nb, and corners with 2 Cu (Cu–S–Cu 122°) and 4 Nb. Through its 8 S, Nb shares faces with 2 Nb, edges with 6 Cu and 4 Nb, and corners with 4 Cu.", "The crystal lies 79 meV per atom above another structure of this formula, one built by analogy with a form of CuTaS₃, in space group Pnma. That structure has a formation energy of −0.896 eV per atom and 20.0 Å³ per atom, and is listed with 20 atoms in its primitive cell. On its own mesh of k-points, that structure's gap is 0.5 eV in r²SCAN (a full calculation, which looks between those k-points, may find it up to 1 eV narrower, or closed).", "No lower state came from starting with parallel spins.", "It has no gap, as the valence and conduction bands overlap, by at least 0.41 eV."]}, "run_times": {"relaxation_and_ground_state": ["The learned potential PET-MAD, first guess at the structure, which DFT may not use (10 atoms): 14 s on 4 vCPUs (Intel Xeon).", "r²SCAN single point, 5 runs (10 atoms): from 8 s (270 k-points, light settings) to 21 s (270 k-points, spin-polarised, light settings) on 4 vCPUs (AMD EPYC), summing to 83 s.", "r²SCAN relaxation (10 atoms, 270 k-points, 5 steps): 9 s on 16 vCPUs (AMD EPYC).", "r²SCAN single point with band energies, 2 runs (10 atoms, 288 k-points): 10 s (bands at 244 k-points) and 19 s (bands at 759 k-points) on 16 vCPUs (AMD EPYC).", "r²SCAN single point with band energies, 2 runs (10 atoms, 288 k-points, bands at 19 k-points): 19 to 28 s each on 4 vCPUs (Intel Xeon).", "Together these used 20 vCPU-minutes."]}}